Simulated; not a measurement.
{"formula": "Ba3MgSi2", "space_group": "Ibam", "property": "infrared spectrum", "method": {"name": "r²SCAN, from the harmonic vibrations at Γ and the Born charges", "program": "dft", "known_error": "In our tests of r²SCAN on 200 measured infrared and Raman lines of 41 crystals, half of the frequencies were within 1.6% and nine in ten within 7%, soft ones worst, but no intensity was compared with a measurement."}, "notes": ["By symmetry, the optical modes are 4Ag + 6B1g + 4B2g + 4B3g, seen in Raman spectra alone; 3B1u + 5B2u + 5B3u, seen in infrared spectra alone; and 2Au, seen in neither.", "Only a few kinds of bond are examined in naming a mode's motion, so it may also stretch others.", "The lines are at their harmonic, transverse frequencies. Stability away from Γ wasn't calculated. Intensities are areas, averaged over directions and for a mole of the formula as it's written. A relative one has the largest as 100, and is null where symmetry forbids the line. Brackets give the direction of the field that is absorbed. Only the main shares of the kinetic energy are given."], "caution": "Some of these results are doubtful; see the notes after them.", "values": {"infrared_active_lines": 13, "strongest_line_cm-1": null}, "structure": {"cell": {"a": 7.806, "b": 15.335, "c": 6.966}, "sites": [["Ba", "4a", 0, 0, 0.25], ["Ba", "8j", 0.1877, 0.3197, 0], ["Mg", "4b", 0.5, 0, 0.25], ["Si", "8j", 0.207, 0.6067, 0]], "relaxed_in": "r²SCAN", "starting_structure": "a calculated one from the Alexandria database"}, "ground_state": {"method": "r²SCAN", "program": "dft", "energy_above_hull_meV_per_atom": 77, "magnetic_order": "none"}, "notes_on_the_results": {"notes": ["In r²SCAN the least direct gap is only 0.25 eV, under our limit of 0.3 eV, below which the response to a field may not be converged. So the spectrum's numbers are only as calculated, and none but the number of lines counts as a value.", "The second strongest line, at 198 cm⁻¹, is 82% as strong as the strongest, so a small error could make them change places.", "The Born charges, as means over directions and each element's atoms, are 2.07 for Ba, 1.78 for Mg and −4.00 for Si. A line's dipole needn't follow from the mean Born charges, since their principal values run from 0.12 to 3.21 for Ba and from 1.37 to 2.06 for Mg.", "The highest longitudinal wave lies at 257 cm⁻¹.", "The remaining notes are on the crystal's structure and ground state.", "In r²SCAN, a gap as narrow as this crystal's is often half the real one, or less."]}, "run_times": {"this_property": ["r²SCAN DFPT Γ-point phonons, permittivity and Born charges with their ground state (12 atoms, 96 k-points, 768-point k-mesh for the density and further k-points of its own for the field's response): 2.4 min on 16 vCPUs (Intel Xeon)."]}}